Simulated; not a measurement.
{"formula": "Ba2CuAu6Sn", "space_group": "C2/m", "property": "relaxed structure and formation energy", "method": {"name": "r²SCAN", "program": "dft", "known_error": "On alloys and other crystals with few anions or none in our tests, it missed measured formation enthalpies by 0.05 eV per atom and volumes by 1.5% on average. Its competing phases and elements may have used any of our builds. Put on one zero, their energies agreed within 0.13 meV per atom in nine of ten, but about one magnetic run in fifty ended in another state."}, "notes": ["A learned potential took the relaxation's first steps, and DFT finished it. No distortion of lower symmetry was looked for, except any that an order of spins or orbitals brings, so the crystal may be unstable against one.", "The values with spin–orbit coupling rest on a further run, with no atom moved. All the others leave it out.", "The hull is built from a list of measured and predicted phases of these elements, in the same method. Most of those were relaxed by a learned potential and then loosely by DFT, which in a few left the potential's cell as it was.", "In our tests the cohesive energies of 22 transition metals missed by 0.4 eV per atom on average, and a compound carries its elements' errors in proportion.", "The states at the Fermi level are averaged over about 0.1 eV.", "A label such as Au1 counts that element's sites, in the structure's order.", "The formation energy is relative to bcc Ba, fcc Cu, fcc Au and grey Sn.", "Our list of phases has no other structure of this formula, so none was compared.", "r²SCAN puts grey tin, the reference for Sn, about 0.1 eV per atom too far below white tin, the metal (against the real difference in Mehl et al., arXiv:2010.07168). So a metal's formation energy can be about 0.1 eV too high for each Sn atom, as our fit to measured intermetallics also finds, with a wide scatter. That changes its energy above the hull only where elemental Sn is a competing phase."], "structure": {"cell": {"a": 12.391, "b": 6.428, "c": 8.22, "beta": 128.5}, "sites": [["Ba", "4i", 0.258, 0, 0.7043], ["Cu", "2a", 0, 0, 0], ["Au", "4i", 0.245, 0, 0.1267], ["Au", "8j", 0.0303, 0.2277, 0.7787], ["Sn", "2d", 0, 0.5, 0.5]], "relaxed_in": "r²SCAN", "before_relaxation": {"source": "a calculated one from the Alexandria database", "space_group": "C2/m", "cell": {"a": 12.686, "b": 6.41, "c": 8.462, "beta": 129.36}, "sites": [["Ba", "4i", 0.2565, 0, 0.7079], ["Cu", "2a", 0, 0, 0], ["Au", "4i", 0.2448, 0, 0.1227], ["Au", "8j", 0.0256, 0.231, 0.776], ["Sn", "2d", 0, 0.5, 0.5]]}}, "values": {"formation_energy_eV_per_atom": -0.488, "energy_above_hull_meV_per_atom": 71, "cohesive_energy_eV_per_atom": 3.66, "band_gap_eV": 0.0, "states_at_fermi_level_per_eV_per_atom": 0.34, "unenhanced_sommerfeld_coefficient_mJ_per_K2_per_mol_of_atoms": 0.8, "density_g_per_cm3": 10.62, "volume_Å3_per_atom": 25.62, "magnetic_order": "none", "formation_energy_with_spin_orbit_eV_per_atom": -0.481, "band_gap_with_spin_orbit_eV": 0.0, "states_at_fermi_level_with_spin_orbit_per_eV_per_atom": 0.35, "dimensions_of_bonding": 3, "is_polar": false, "nearest_neighbours_Å": {"Cu–Au": 2.52, "Au–Sn": 2.71, "Ba–Au": 3.5}, "neighbours": {"Ba": "11 Au at 3.50 to 3.76 Å", "Cu": "6 Au (2 at 2.52 and 4 at 2.54 Å)", "Au1": "1 Cu at 2.52 Å, 1 Sn at 2.71 Å, 4 Au (2 at 2.82 and 2 at 2.95 Å) and 3 Ba (2 at 3.51 and 1 at 3.57 Å)", "Au2": "1 Cu at 2.54 Å, 1 Sn at 2.72 Å, 3 Au (1 at 2.82, 1 at 2.93 and 1 at 2.95 Å) and 4 Ba at 3.50 to 3.76 Å [1 more Au at 3.50 Å]", "Sn": "6 Au (2 at 2.71 and 4 at 2.72 Å)"}, "lowest_mixture_of_other_formulas": [{"formula": "BaAu5", "space_group": "P6/mmm", "share_of_atoms": 0.333, "formation_energy_eV_per_atom": -0.486, "structure_is_from": "the Materials Project"}, {"formula": "BaAu2", "space_group": "P6/mmm", "share_of_atoms": 0.283, "formation_energy_eV_per_atom": -0.816, "structure_is_from": "the Materials Project"}, {"formula": "BaAu2Sn2", "space_group": "P4/nmm", "share_of_atoms": 0.25, "formation_energy_eV_per_atom": -0.641}, {"formula": "Cu3Au", "space_group": "Pm-3m", "share_of_atoms": 0.133, "formation_energy_eV_per_atom": -0.041, "structure_is_from": "the Materials Project"}], "energy_above_that_mixture_meV_per_atom": 71}, "notes_on_the_results": {"notes": ["No lower state came from starting with parallel spins."]}, "run_times": {"relaxation_and_ground_state": ["The learned potential PET-MAD, first guess at the structure, which DFT may not use (10 atoms): 13 s on 4 vCPUs (AMD EPYC).", "r²SCAN single point, 2 runs (10 atoms): 27 s (45 k-points, spin-polarised) and 37 s (135 k-points, light settings) on 4 vCPUs (Intel Xeon).", "r²SCAN single point, 3 runs (10 atoms): from 9 s to 17 s (both of those: 135 k-points, spin-polarised, light settings) on 16 vCPUs (Intel Xeon), summing to 41 s.", "r²SCAN relaxation (10 atoms, 144 k-points, 6 steps): 36 s on 16 vCPUs (Intel Xeon).", "r²SCAN single point with band energies (10 atoms, 180 k-points, bands at 227 k-points): 14 s on 16 vCPUs (Intel Xeon).", "r²SCAN single point with density of states (10 atoms, 75 k-points, 600-point k-mesh for the density of states): 35 s on 16 vCPUs (Intel Xeon).", "r²SCAN+SOC single point with density of states (10 atoms, 75 k-points, 600-point k-mesh for the density of states): 63 s on 16 vCPUs (Intel Xeon).", "Together these used 56 vCPU-minutes."]}}